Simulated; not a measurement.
{"formula": "Ba2CoWO6", "space_group": "Fm-3m", "property": "the electronic and static permittivities, Born charges and optical vibrations at Γ", "method": {"name": "the dielectric response, starting from the crystal as relaxed in r²SCANh", "program": "our DFT code", "run_in": "PBEsol+U", "as_run": ["Perturbation theory here doesn't take r²SCANh with spin, so the crystal was relaxed again in PBEsol+U, with a U of 3.32 eV on Co and 6.2 eV on W. Its cell is then 0.9% smaller, and its gap on the k-mesh is 1.77 eV."], "in_general": "Perturbation theory gives the electronic permittivity and Born charges, without dispersion corrections. Where it can't take the ground state's functional, the crystal is relaxed in another. Harmonic vibrations give the ions' part. Against measurements, r²SCAN's electronic permittivity was typically 5% off (HSE06's 2%), at worst 31% high or 66% low, and the top frequency 3%. Across 120 crystals, r²SCAN's static permittivity was typically 4% off below 20, and 21% above. Our DFT code gives the electrons' response and force constants. A repeat uses VASP. Our own scripts take slopes where VASP gives only forces or Berry phases, impose symmetry and sum rules, find the modes, and apply Gonze and Lee's formulas.", "caveats": ["In our tests on other crystals, without a U, PBEsol's electronic permittivity was typically 10% above measurement, and more at narrow gaps."]}, "notes": ["Our DFT code calculated the response to a field and the vibrations at Γ by perturbation theory in PBEsol+U, for the relaxed crystal, in its magnetic order and averaged over that order's domains."], "structure": {"cell": {"a": 8.097}, "sites": [["Ba", "8c", 0.25, 0.25, 0.25], ["Co", "4a", 0, 0, 0], ["W", "4b", 0.5, 0.5, 0.5], ["O", "24e", 0.2626, 0, 0]], "relaxed_in": "r²SCANh", "starting_structure": "a measured one from the Crystallography Open Database"}, "values": {"electronic_permittivity": 5.25, "static_permittivity": 24.4, "refractive_index": 2.291, "birefringence": 0, "lowest_optical_vibration_at_Γ_in_cm⁻¹": 112, "highest_vibration_at_Γ_without_the_longitudinal_shift_in_cm⁻¹": 807, "highest_vibration_at_Γ_with_the_longitudinal_shift_in_cm⁻¹": 807}, "notes_on_the_results": {"notes": ["Perturbation theory here doesn't take r²SCANh with spin, so the crystal was relaxed again in PBEsol+U, with a U of 3.32 eV on Co and 6.2 eV on W. Its cell is then 0.9% smaller, and its gap on the k-mesh is 1.77 eV. In our tests on other crystals, without a U, PBEsol's electronic permittivity was typically 10% above measurement, and more at narrow gaps.", "Electronic permittivity ε∞, with the ions held: 5.25. Well below the gap and above the vibrations, the mean gives a refractive index of 2.291.", "Born charges in e, as means over directions: Ba +2.88, Co +2.81, W +7.39, O −2.66 (principal values −4.25, −1.86 and −1.86).", "Static permittivity, with the ions free and the cell held: 24.4. Of the 19.1 that the ions add to the mean, 6.10 comes from the vibration at 126 cm⁻¹ (kinetic energy 55% Ba, 23% W and 15% O), 6.02 from that at 297 cm⁻¹ (59% O and 39% W) and 5.44 from that at 207 cm⁻¹ (81% Co and 14% O). The polar vibrations' mean frequency, weighted by what each adds and taken over inverse squares, is 181 cm⁻¹.", "Optical vibrations at Γ, without the longitudinal shift, in cm⁻¹: 112 (×3), 115 (×3), 126* (×3), 207* (×3), 252 (×3), 297* (×3), 411 (×3), 556 (×2), 574* (×3), 807. Those marked * are infrared-active. The lowest one's kinetic energy is 100% O, and the highest one's 100% O. With the field that a long polar wave brings, the polar vibrations reach 700 cm⁻¹ at most, so the highest frequency is still the 807 of one that isn't polar."]}, "run_times": {"this_calculation": ["Our DFT code, PBEsol+U single point, 4 runs (10 atoms, spin-polarised): from 5 s (50 k-points, light settings) to 10 s (4×4×4 k-mesh) on 4 vCPUs (AMD EPYC), summing to 30 s.", "Our DFT code, PBEsol+U search for the lowest filling of the orbitals, 2 runs (10 atoms, spin-polarised, light settings): 4 s (25 k-points) and 13 s (16 k-points) on 4 vCPUs (AMD EPYC).", "Our DFT code, PBEsol+U relaxation (10 atoms, 4×4×4 k-mesh, spin-polarised, 6 steps): 34 s on 4 vCPUs (AMD EPYC).", "Our DFT code, PBEsol+U relaxation (10 atoms, 7×7×7 k-mesh, spin-polarised, 2 steps): 14 s on 16 vCPUs (Intel Xeon).", "Our DFT code, PBEsol+U single point with band energies, 2 runs (10 atoms, 7×7×7 k-mesh, spin-polarised): 22 s (bands at 42 k-points) and 24 s (bands at 63 k-points) on 4 vCPUs (AMD EPYC).", "Our DFT code, PBEsol+U DFPT Γ-point phonons, permittivity and Born charges with their ground state (10 atoms, 5×5×5 k-mesh, 6×6×6 k-mesh for the field's response in a reduced basis, spin-polarised): 1.9 min on 16 vCPUs (AMD EPYC).", "Together these used 43 vCPU-minutes."]}}